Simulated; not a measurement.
{"formula": "K4U3TiO12", "space_group": "I4/mmm", "property": "relaxed structure and formation energy", "method": {"name": "r²SCAN+U (U = 1 eV on uranium and 1.4 eV on Ti)", "program": "dft", "known_error": "On oxides and halides of Ce and uranium in our tests, it missed measured formation enthalpies by 0.04 eV per atom on average."}, "notes": ["A learned potential took the relaxation's first steps, and DFT finished it. No distortion of lower symmetry was looked for, except any that an order of spins or orbitals brings, so the crystal may be unstable against one.", "The values with spin–orbit coupling rest on a further run, with no atom moved and the spins started along c. All the others leave it out.", "The hull is built from a list of measured and predicted phases of these elements, in the same method. Most of those were relaxed by a learned potential and then loosely by DFT, which in a few left the potential's cell as it was.", "The energies of the metals with a U, and of O₂, F₂ and Cl₂, each have a shift that is fitted to measured formation enthalpies.", "A label such as U1 counts that element's sites, in the structure's order.", "The formation energy is relative to bcc K, uranium's fitted energy, Ti's fitted energy and O₂'s fitted energy.", "Our list of phases has no other structure of this formula, so none was compared.", "The moments on uranium are the spins alone, without the orbital moment, which opposes the spin and is usually as large or larger. The real moments on uranium, and their order, may be quite different, or they may vanish.", "Uranium has no stable isotope, so this crystal is radioactive.", "The formation energy isn't corrected for spin–orbit coupling.", "In our tests on UO₂, CeO₂ and CeF₃, the gap in r²SCAN+U was about 1 to 3 eV too narrow (against the measured gaps in Chen and Kaltsoyannis, J. Phys. Chem. C 126, 11426, 2022; Lukens et al., Chemical Science, 2023; and Itoh et al., Journal of Luminescence, 2009).", "With spin–orbit coupling a gap in r²SCAN+U is usually too narrow, so it needn't be nearer the real one than the gap without.", "r²SCAN+U can choose the wrong magnetic order, or give one to a crystal that really has none.", "With a U, an order of the d orbitals can distort a crystal far more than it really does."], "caution": "Some of these results are doubtful; see the notes after them.", "structure": {"cell": {"a": 8.395, "c": 8.409}, "sites": [["K", "8f", 0.25, 0.25, 0.25], ["U", "2a", 0, 0, 0], ["U", "4c", 0, 0.5, 0], ["Ti", "2b", 0, 0, 0.5], ["O", "4d", 0, 0.5, 0.25], ["O", "4e", 0, 0, 0.2483], ["O", "8i", 0.2456, 0, 0], ["O", "8j", 0.2603, 0.5, 0]], "relaxed_in": "r²SCAN+U (U = 1 eV on uranium and 1.4 eV on Ti)", "before_relaxation": {"source": "a calculated one from the Alexandria database", "space_group": "Im-3m", "cell": {"a": 8.448}, "sites": [["K", "8c", 0.25, 0.25, 0.25], ["U", "6b", 0, 0.5, 0.5], ["Ti", "2a", 0, 0, 0], ["O", "12d", 0.25, 0, 0.5], ["O", "12e", 0.2444, 0, 0]]}}, "values": {"formation_energy_eV_per_atom": -3.028, "energy_above_hull_meV_per_atom": 52, "band_gap_eV": 1.36, "density_g_per_cm3": 6.22, "volume_Å3_per_atom": 14.82, "magnetic_order": "antiferromagnetic", "kind_of_order_is_decided_in_this_method": true, "net_moment_μB_per_formula_unit": 0.0, "band_gap_with_spin_orbit_eV": 1.11, "dimensions_of_bonding": 3, "is_polar": false, "nearest_neighbours_Å": {"Ti–O": 2.01, "U–O": 2.06, "K–O": 2.97}, "neighbours": {"K": "12 O at 2.97 Å [KO₁₂ cuboctahedron]", "U1": "6 O (4 at 2.06 and 2 at 2.09 Å) [UO₆ octahedron]", "U2": "6 O (2 at 2.10, 2 at 2.14 and 2 at 2.19 Å) [UO₆ octahedron]", "Ti": "6 O (4 at 2.01 and 2 at 2.12 Å) [TiO₆ octahedron]", "O1 and O3": "2 U at 2.06 to 2.14 Å (180° apart) and 4 K at 2.97 Å", "O2 and O4": "1 U at 2.09 to 2.19 Å, 1 Ti at 2.01 to 2.12 Å and 4 K at 2.97 Å"}, "shortest_distances_of_other_pairs_Å": {"K–U": 3.64, "K–Ti": 3.64}, "lowest_mixture_of_other_formulas": [{"formula": "KUO3", "space_group": "Pm-3m", "share_of_atoms": 0.5, "formation_energy_eV_per_atom": -3.177, "structure_is_from": "the Materials Project"}, {"formula": "K2UO4", "space_group": "I4/mmm", "share_of_atoms": 0.233, "formation_energy_eV_per_atom": -2.821, "structure_is_from": "the Materials Project"}, {"formula": "K2Ti6O13", "space_group": "C2/m", "share_of_atoms": 0.175, "formation_energy_eV_per_atom": -3.176, "structure_is_from": "the Materials Project"}, {"formula": "K2U2O7", "space_group": "P2_1", "share_of_atoms": 0.092, "formation_energy_eV_per_atom": -3.027, "structure_is_from": "the Materials Project"}], "energy_above_that_mixture_meV_per_atom": 52}, "notes_on_the_results": {"notes": ["The crystal's relaxation began in space group Im-3m with 20 atoms in the primitive cell, and didn't keep that symmetry.", "Through its 6 O, each U shares corners with 4 U (U–O–U 180°) and 2 Ti. Through its 6 O, Ti shares corners with 6 U. That count leaves out K.", "Occupations of the f and d shells' natural orbitals, out of 1 for each spin, with U = 1.4 eV on Ti and 1 eV on uranium: U2, majority 1.00, 0.25, 0.21 × 2, 0.09, 0.08 × 2 and minority 0.18, 0.17, 0.16, 0.09, 0.08, 0.07, 0.00; U1, 0.29, 0.28, 0.27, 0.15 × 2, 0.12, 0.00 in both spins; Ti, 0.30, 0.27, 0.17, 0.15 × 2 in both spins. These 5f orbitals are found without spin–orbit coupling, which would mix them, so the real states are combinations of them.", "The electrons with a U may settle in several states, and this is the lowest that a search found in this cell. The orbitals with a U have less symmetry than the starting structure, and the atoms were free to follow.", "Whether the band gap is direct is left open, since the calculated cell is nearly 4 copies of a smaller one, whose bands it folds together."]}, "run_times": {"relaxation_and_ground_state": ["The learned potential PET-OMat, first guess at the structure, which DFT may not use (20 atoms): 9 s on 4 vCPUs (Intel Xeon).", "r²SCAN+U single point, 12 runs: from 30 s (20 atoms, 3×3×3 k-mesh, light settings) to 2.8 min (40 atoms, 16 k-points, spin-polarised, light settings) on 4 vCPUs (Intel Xeon), summing to 14 min.", "r²SCAN+U single point, 5 runs (spin-polarised): from 18 s (40 atoms, 16 k-points, light settings) to 66 s (20 atoms, 5×5×5 k-mesh) on 16 vCPUs, summing to 4.1 min.", "r²SCAN+U search for the lowest filling of the orbitals, 3 runs (20 atoms, 2×2×2 k-mesh, spin-polarised, light settings): 28 s to 4.5 min each on 4 vCPUs (Intel Xeon), summing to 8.0 min.", "r²SCAN+U relaxation, 2 runs (20 atoms, 4×4×4 k-mesh, spin-polarised): 2.1 min (10 steps) and 4.0 min (11 steps) on 16 vCPUs (Intel Xeon).", "r²SCAN+U single point with band energies, 2 runs (20 atoms, 5×5×5 k-mesh, spin-polarised): 54 s (bands at 56 k-points) and 55 s (bands at 22 k-points) on 16 vCPUs (Intel Xeon).", "r²SCAN+U single point with band energies (20 atoms, 3×3×3 k-mesh, bands at 11 k-points, spin-polarised): 60 s on 4 vCPUs (Intel Xeon).", "r²SCAN+U+SOC single point with band energies, 2 runs (20 atoms, 3×3×3 k-mesh): 2.3 min (bands at 11 k-points) and 9.4 min (with a search for the band edges over many further k-points) on 16 vCPUs (Intel Xeon).", "Together these used 7.9 vCPU-hours."]}}